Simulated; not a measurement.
{"formula": "RbErMgCl6", "space_group": "P-31c", "property": "relaxed structure and formation energy", "method": {"name": "r²SCAN+rVV10", "program": "our DFT code"}, "notes": ["A learned potential took the relaxation's first steps, and DFT finished it. No distortion of lower symmetry was looked for, except any that an order of spins or orbitals brings, so the crystal may be unstable against one.", "The hull is built from a list of measured and predicted phases of these elements, in the same method. Most of those were relaxed by a learned potential and then loosely by DFT, which in a few left the potential's cell as it was.", "The formation energy is relative to bcc Rb, hcp Er (taken without spin, though weak 5d moments would lower that metal by about 20 meV per atom in r²SCAN with 4f frozen), hcp Mg and Cl₂ molecules.", "Our list of phases has no other structure of this formula, so none was compared.", "Er is calculated as trivalent, with its 4f electrons held in the core, so their moment and levels are left out. Its PAW file is pslibrary's, regenerated with an added f projector that was set by agreement with VASP.", "Holding 4f in the core leaves false steps in formation energy from one lanthanide to the next. The energy above the hull mostly cancels these steps. A frozen 4f shell overstates the lanthanides' contraction. In our r²SCAN tests against measured cells, insulators' volumes were typically 2% too large with Pr or Nd and 1 to 2% too small with Dy to Tm, against 0.5% too large with Y, La or Lu.", "The gap in r²SCAN+rVV10 is usually too narrow, but the 4f levels that are left out, above all Pr's and Tb's, can really lie inside a wide gap, and make the real one narrower still."], "values": {"formation_energy_eV_per_atom": -2.475, "energy_above_hull_meV_per_atom": 21, "band_gap_eV": 6.06, "gap_is_direct": false, "least_direct_gap_eV": 6.08, "density_g_per_cm3": 3.0, "volume_Å3_per_atom": 30.14, "magnetic_order_without_4f_moments": "none", "dimensions_of_bonding": 3, "is_polar": false, "nearest_neighbours_Å": {"Mg–Cl": 2.51, "Er–Cl": 2.61, "Rb–Cl": 3.24}, "neighbours": {"Rb": "6 Cl at 3.24 Å [RbCl₆ octahedron, angles 83 to 97°]", "Er": "6 Cl at 2.61 Å [ErCl₆ octahedron, angles 81 to 97°]", "Mg": "6 Cl at 2.51 Å [MgCl₆ octahedron, angles 85 to 97°]", "Cl": "1 Mg at 2.51 Å, 1 Er at 2.61 Å and 1 Rb at 3.24 Å"}, "shortest_distances_of_other_pairs_Å": {"Er–Mg": 3.84}, "lowest_mixture_of_other_formulas": [{"formula": "RbEr2Cl7", "space_group": "Pnma", "share_of_atoms": 0.556, "formation_energy_eV_per_atom": -2.671, "structure_is_from": "the Materials Project"}, {"formula": "RbMgCl3", "space_group": "P6_3/mmc", "share_of_atoms": 0.278, "formation_energy_eV_per_atom": -2.307, "structure_is_from": "the Materials Project"}, {"formula": "MgCl2", "space_group": "R-3m", "share_of_atoms": 0.167, "formation_energy_eV_per_atom": -2.229, "structure_is_from": "the Materials Project"}], "energy_above_that_mixture_meV_per_atom": 21}, "structure": {"cell": {"a": 6.65, "c": 14.163}, "sites": [["Rb", "2b", 0, 0, 0], ["Er", "2c", "1/3", "2/3", 0.25], ["Mg", "2d", "2/3", "1/3", 0.25], ["Cl", "12i", 0.0114, 0.3785, 0.6467]], "relaxed_in": "r²SCAN+rVV10", "before_relaxation": {"source": "a calculated one from the Alexandria database", "space_group": "P-31c", "cell": {"a": 6.753, "c": 14.685}, "sites": [["Rb", "2b", 0, 0, 0], ["Er", "2c", "1/3", "2/3", 0.25], ["Mg", "2d", "2/3", "1/3", 0.25], ["Cl", "12i", 0.0104, 0.381, 0.6496]]}}, "notes_on_the_results": {"notes": ["Through its 6 Cl, Er shares edges with 3 Mg. Through its 6 Cl, Mg shares edges with 3 Er. That count leaves out Rb.", "The relaxed crystal is itself among the listed phases, one from Alexandria.", "No moments survive from a start with parallel spins.", "The band gap is indirect, from M to Γ. The least direct gap lies at Γ."], "on_the_method": {"known_error": "On compounds with a large volume per atom in our tests, it missed measured formation enthalpies by 0.06 eV per atom and volumes by 1.7% on average. Its competing phases and elements may have used any of our builds. Put on one zero, their energies agreed within 0.13 meV per atom in nine of ten, but about one magnetic run in fifty ended in another state."}}, "run_times": {"relaxation_and_ground_state": ["The learned potential PET-OMat, first guess at the structure, which DFT may not use (18 atoms): 9 s on 4 vCPUs (AMD EPYC).", "Our DFT code, r²SCAN+rVV10 single point, 2 runs (18 atoms): 25 s (75 k-points) and 40 s (32 k-points, spin-polarised) on 4 vCPUs (Intel Xeon).", "Our DFT code, r²SCAN+rVV10 relaxation (18 atoms, 32 k-points, 7 steps): 16 s on 16 vCPUs (Intel Xeon).", "Our DFT code, r²SCAN+rVV10 single point with band energies, 2 runs (18 atoms, 32 k-points): 11 s (bands at 39 k-points) and 18 s (bands at 21 k-points) on 16 vCPUs (Intel Xeon).", "Together these used 17 vCPU-minutes."]}}